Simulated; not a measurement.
{"formula": "Ti5Co2ZnIn2", "space_group": "P4/mbm", "property": "magnetic ground state among collinear orders", "method": {"name": "r²SCAN", "program": "dft", "known_error": "On metals of V to Ni other than oxides and halides in our tests, it told rightly whether a magnet has a net moment or is an antiferromagnet in 82 of 96, made strong magnets' net moments 14% too large on average, and gave moments to 13 of 22 that have no magnetic order. Its competing phases and elements may have used any of our builds. Put on one zero, their energies agreed within 0.13 meV per atom in nine of ten, but about one magnetic run in fifty ended in another state."}, "notes": ["r²SCAN puts the magnetic metals Cr, Fe and Co too low in energy beside many of their compounds, so one that has been made can seem unstable, most of all where that element is among its competing phases."], "structure": {"cell": {"a": 10.283, "c": 3.067}, "sites": [["Ti", "2c", 0, 0.5, 0.5], ["Ti", "8j", 0.0662, 0.2053, 0.5], ["Co", "4g", 0.3709, 0.8709, 0], ["Zn", "2a", 0, 0, 0], ["In", "4g", 0.1756, 0.6756, 0]], "relaxed_in": "r²SCAN", "starting_structure": "a calculated one from the Alexandria database"}, "values": {"magnetic_order": "none", "kind_of_order_is_decided_in_this_method": true, "net_moment_μB_per_formula_unit": 0.0}, "ground_state": {"method": "r²SCAN", "program": "dft", "energy_above_hull_meV_per_atom": 116}, "notes_on_the_results": {"notes": ["No lower state came from starting with parallel or opposed spins. The first, coarse run had moments, which died in the relaxation."]}}